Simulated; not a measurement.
{"formula": "ScZr2Co9", "space_group": "R-3m", "property": "orbital make-up of the electronic states", "method": {"name": "r²SCAN, with Löwdin's projections of the states", "program": "our DFT code", "known_error": "In our tests on 61 crystals, our DFT code and VASP agreed within 0.05 eV on a centre and 1 point on a share nine times in ten, but another choice of orbitals often changes a share by 10 to 60% of itself, and typically moves a centre by 0.1 eV, or by 0.3 for an early metal's d and 0.7 for a metal's p."}, "notes": ["Our DFT code projects the states on free atoms' orbitals, made orthogonal by Löwdin's method, and our own script averages over energy, so counts and shares are approximate.", "A shell's centre is the mean energy of the middle 80% of its filled states, over all its element's atoms, and its marks are the means around their 10% and 90% points. Its count includes its share of the bonds, so a formally empty shell has one too.", "Energies are from the Fermi level, and states are counted down to −12 eV, or −17 for Sc 3d and Zr 4d. A shell may have gaps between its marks, so its centre is a mean and needn't be a level. Weight in a distant band can pull a mark far out, and the centre too.", "Densities of states are of both spins, and are converged to about 5%, except beside narrow peaks and in dips. Those at the Fermi level are averaged over about 0.1 eV, so beside a steep edge they take in its tail.", "The rest of the states lies in shells that aren't named, such as most elements' outer s, or in no orbital, as between the atoms. Most metals' empty p shells aren't projected on, so their neighbours' counts and shares take in part of that weight.", "The d shell of Sc is wide enough to take in part of the neighbours' states, so its weight in the filled states and at the Fermi level can be too high.", "The remaining notes are on the crystal's structure and ground state.", "r²SCAN puts the magnetic metals Cr, Fe and Co too low in energy beside many of their compounds, so one that has been made can seem unstable, most of all where that element is among its competing phases.", "r²SCAN can give a metal moments that are too large, or that the real one lacks, and can choose the wrong order."], "structure": {"cell": {"a": 4.839, "c": 23.715}, "sites": [["Sc", "3a", 0, 0, 0], ["Zr", "6c", 0, 0, 0.1399], ["Co", "3b", 0, 0, 0.5], ["Co", "6c", 0, 0, 0.3314], ["Co", "18h", 0.1679, 0.8321, 0.2502]], "relaxed_in": "r²SCAN", "starting_structure": "a calculated one from the Alexandria database"}, "values": {"filled_shells": {"Sc 3d": {"electrons_per_atom": 1.9, "centre_eV": -2.38, "lower_mark_eV": -4.9, "upper_mark_eV": -0.4}, "Zr 4d": {"electrons_per_atom": 3.2, "centre_eV": -2.69, "lower_mark_eV": -4.9, "upper_mark_eV": -0.6}, "Co 3d": {"electrons_per_atom": 7.8, "centre_eV": -2.66, "lower_mark_eV": -4.4, "upper_mark_eV": -0.9}}, "states_at_the_fermi_level_per_eV_per_atom": 0.99, "mean_states_per_eV_per_atom_in_ranges_from_the_fermi_level": {"−1.5 to 0 eV": 0.91, "−0.3 to 0 eV": 1.09, "0 to 0.3 eV": 1.08, "0 to 1.5 eV": 1.14}, "shares_at_the_fermi_level_percent": {"Co 3d": 74, "Zr 4d": 11, "Sc 3d": 5, "the rest": 11}, "states_at_the_fermi_level_per_eV_per_atom_of_its_element": {"Sc 3d": 0.6, "Zr 4d": 0.62, "Co 3d": 0.97}}, "ground_state": {"method": "r²SCAN", "program": "our DFT code", "energy_above_hull_meV_per_atom": 54, "magnetic_order": "ferromagnetic"}, "notes_on_the_results": {"notes": ["Within 1.5 eV of the Fermi level the density of states, per eV and atom and averaged over about 0.1 eV, is highest (1.33) at +1.05 eV. Within 1.5 eV of the Fermi level it is lowest (0.64) at −0.90 eV."]}, "run_times": {"this_property": ["Our DFT code, r²SCAN single point with density of states (12 atoms, 9×9×9 k-mesh, 16×16×16 k-mesh for the density of states, spin-polarised): 1.8 min on 16 vCPUs (AMD EPYC)."]}}